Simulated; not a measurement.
{"property": "capture of carriers at a defect's level", "host": "α-Al₂O₃", "formula": "Al2O3", "space_group": "R-3c", "defect": "Ga on a site of Al next to a vacancy of Al", "symbol": "Ga_Al–v_Al", "level": "(+1/0)", "series": ["Capture at the levels of Ga_Al–v_Al in α-Al₂O₃", "Capture at the (+1/0) level of Ga_Al in α-Al₂O₃, alone and with a neighbouring defect", "Capture at the (+1/0) level of v_Al in α-Al₂O₃, alone and with a neighbouring defect"], "method": "Every value is calculated by DFT, and not measured, in our plane-wave PAW DFT code. Each is under its method's name: the screened hybrid HSE06; DD-r²SCAN, which is r²SCAN with a share of 1/ε∞ = 0.322 of unscreened exact exchange; the middle-range hybrid HISS; or plain r²SCAN, whose gap is too narrow. The cell has 190 sites, on r²SCAN's lattice, with one mean-value k-point and smooth cutoffs centred on 510 eV (HSE06 and HISS) and 540 eV (DD-r²SCAN and r²SCAN). Each charge's start came from a search of many sites, shapes and spins in r²SCAN and HSE06, on an earlier build. HSE06 relaxed those starts. To find two states that a downhill path joins, one charge's structure is then given the other charge and relaxed. Each method relaxed both states at those spins, and followed each along the line through the minima, with closed shells kept unpolarised. Lower electronic states were searched for at both minima's structures, and not at the other points. The points take a looser SCF tolerance than the default, which moved a test's energy by under 0.2 meV. Where the carrier leaves its orbital on the defect, the difference of the two curves is extended as a straight line. Levels have Kumagai and Oba's correction (Phys. Rev. B 89, 195205), and count from that method's own band edges. The ions beyond the cell are added, as a second vibration that a point charge displaces, to the relaxation energies, Huang–Rhys factors, light, barriers and cross-sections. Cross-sections follow Alkauskas, Yan and Van de Walle (Phys. Rev. B 90, 075202), on each method's anharmonic curves. All take HSE06's electron–phonon coupling with the bands within 26 meV of the edge, uncorrected for the cell's charge, and a point charge's Sommerfeld factor at HSE06's harmonic mean mass. That analysis is by our own code. There is no spin–orbit coupling, dispersion term, vibrational entropy or narrowing of the gap by vibrations.", "lab_check": {"result": "This kind missed most of the marks that were set before it was compared with measurements. Only its levels passed. The figures are HSE06's, mostly for Si, Ge and GaN, and no gate oxide or silicon nitride was checked.", "levels": "Passed in HSE06 and DD-r²SCAN, and missed in the other two. 55 of 57 were found, and missed by 0.13 eV on average (10% of the gap), and by up to 0.67. DD-r²SCAN's missed by 0.13, HISS's by 0.18 and r²SCAN's by 0.28. Differences within a host missed by 0.14 eV, which is 90% of their mean size, though those over 0.2 eV had the right sign in 93% of pairs. The only three in oxides (Ga₂O₃ and ZnO) were all about 0.4 eV too shallow (34 to 71% of their depth). HSE06's gaps of GaN and AlN are 8% too narrow, and the other hybrids' 5 to 16% too wide. Oxides' gaps may be further off.", "relaxation_energies": "Missed. 20 were too large by 0.17 eV on average (53% of the measured mean), as an offset and not a factor, and the other hybrids' were larger still. In GaN about 0.07 eV of that comes from how the measured ones are defined. Changes within a host were good to 28%, and those over 0.1 eV had the right sign in 96% of pairs. Ten phonon energies were 37% too low, largely as they leave out the ions beyond the cell.", "light": "Missed. All 16 energies were too low, by 0.45 eV on average (17%; DD-r²SCAN's missed by 12% and HISS's by 11%) and by up to 1.3 in ZnO, though changes over 0.2 eV within a host all had the right sign. Ten widths in GaN were within 11% on average, but their order was unreliable.", "cross_sections": "Missed badly. 30 of 44 got a value. The 16 that release under three times their relaxation energy were off by a median factor of 10, and by up to 10⁵. The other 14 were off by a median factor of about 6,000, and by up to 10¹⁰ or more, nearly all too low, as were all 7 at attractive centres.", "barriers": "Missed. The cross-sections' own had a value for only 11, which missed by 0.02 eV on average, or as much as their size. Of the 16 classical barriers on the curves, 8 were under 0.1 eV, and the rest were 0.12 to 2.3 eV. So a high barrier or a small cross-section here doesn't show that the real capture is slow."}, "known_error": "A random sample, of 69 levels of 25 defects, was repeated in HSE06 in a cell about twice as large, at one k-point. In gaps over 2 eV the levels moved by 0.3% of the gap on average, the relaxation energies by 1.5% of their mean and the barriers by 5% of theirs. In narrower gaps those were 1.3%, 7% and 27%, the last mostly in a few cases. Cross-sections typically moved under twofold, but at worst by over 10⁵ (in Ge). By the later, fuller set of those repeats, about one in nine distances between the minima, and one in seven Huang–Rhys factors, moved by 10% or more. Searching 26 crossings in all coordinates changed their barriers by about 20% of their mean, and lowered 5 by over 0.1 eV. In a small cell, VASP's HSE06 repeated 172 sums of the two relaxation energies to 0.3% of their mean in the wider gaps, and to 0.5% in the narrower. In one more it ended in another electronic state, and was 55% higher. A barrier that rests on an extended curve is rough. Searching 61 defects again, with three times the random moves, found a lower state at 7 of their 183 stable charges (4%).", "definitions": "Q is the mass-weighted distance along the straight line from the higher charge's minimum (x = 0) to the lower's (x = 1). A charge's relaxation energy is its energy at the other's structure above its own minimum. Its phonon energy is from the cell's curvature along Q about that minimum, and its Huang–Rhys factor counts the phonons in its relaxation. A barrier on the curves is the least classical energy at which the two states meet, with the carrier at its band's edge. Tunnelling or a crossing off the line can make a real activation energy far lower, and a repulsive centre's field adds to it. Marcus's is (released − λ)²/4λ, for the mean relaxation energy λ, where the two are within twofold. A capture is inverted if it releases more than the final charge's relaxation energy. Light's energies are vertical ones, between the level and that band's edge. They're given where they lie in the gap and both charges keep the carrier on the defect, and don't show that it glows. A width is at half height, for a Gaussian. It takes one vibration along the line for all those in the cell, and so is narrower than they would give wherever soft and stiff ones both take part. A cross-section is for direct capture by many phonons alone, into one final structure, and is the coefficient over √(3kT/m), with the density-of-states mass. It leaves out capture through excited or hydrogen-like states, other vibrations, Auger capture and light, so a real one can be far larger. The carrier is taken to be in its band, though many oxides trap holes by themselves. A host's atom between the sites, with an empty site beside it, has sometimes just swung aside by about 1 Å, with its bonds whole. A small v is a vacancy.", "notes_with_values_in_HSE06_unless_they_name_another_method": ["Some of these results are doubtful; see the notes after them."], "band_gap_eV": {"HSE06": 8.11, "DD-r²SCAN": 10.15, "HISS": 9.45, "r²SCAN": 7.15}, "level_above_valence_band_eV": {"HSE06": 0.99, "DD-r²SCAN": 2.06, "HISS": 1.5, "r²SCAN": 0.34}, "distance_between_the_minima_u½Å": {"HSE06": 1.56, "DD-r²SCAN": 1.65, "HISS": 1.65, "r²SCAN": 1.07}, "longest_move_of_an_atom_Å": {"HSE06": 0.15, "DD-r²SCAN": 0.19, "HISS": 0.19, "r²SCAN": 0.11}, "part_of_each_relaxation_energy_from_ions_beyond_the_cell_eV": 0.39, "states": [{"charge": 1, "net_spin_μB": 2, "structure_in_HSE06": "One Ga lies on a 6-fold site of Al, with 6 O at 1.81 to 2.18 Å. A 6-fold site of Al is empty, 2.70 Å from the Ga.", "relaxation_is_a_rough_one_from_an_extended_curve_in": "r²SCAN", "relaxation_energy_eV": {"HSE06": 1.11, "DD-r²SCAN": 1.56, "HISS": 1.55, "r²SCAN": 0.63}, "phonon_energy_meV": {"HSE06": 56, "DD-r²SCAN": 61, "HISS": 61, "r²SCAN": 45}, "Huang_Rhys_factor": {"HSE06": 16.0, "DD-r²SCAN": 23.0, "HISS": 23.0, "r²SCAN": 8.8}}, {"charge": 0, "net_spin_μB": 1, "structure_in_HSE06": "One Ga lies on a 6-fold site of Al, with 6 O at 1.80 to 2.17 Å. A 6-fold site of Al is empty, 2.72 Å from the Ga.", "relaxation_energy_eV": {"HSE06": 1.13, "DD-r²SCAN": 1.59, "HISS": 1.6, "r²SCAN": 0.68}, "phonon_energy_meV": {"HSE06": 60, "DD-r²SCAN": 65, "HISS": 65, "r²SCAN": 48}, "Huang_Rhys_factor": {"HSE06": 16.0, "DD-r²SCAN": 22.0, "HISS": 22.0, "r²SCAN": 9.6}}], "electron_capture": {"reaction": "Ga_Al–v_Al(+1) + e⁻ → Ga_Al–v_Al(0)", "centre": "attractive", "energy_released_eV": {"HSE06": 7.13, "DD-r²SCAN": 8.09, "HISS": 7.94, "r²SCAN": 6.81}, "barrier_rests_on_an_extended_curve_in": "HSE06, DD-r²SCAN, HISS and r²SCAN", "barrier_on_the_curves_eV": {"HSE06": "over 2.5", "DD-r²SCAN": "over 2.5", "HISS": "over 2.5", "r²SCAN": "over 2.5"}, "Marcus's_barrier_eV": {"HSE06": "over 2.5", "DD-r²SCAN": "over 2.5", "HISS": "over 2.5", "r²SCAN": "over 2.5"}, "emitted_light_eV": {"HSE06": 6.0, "DD-r²SCAN": 6.5, "HISS": 6.34, "r²SCAN": 6.14}, "its_width_at_0_K_eV": {"r²SCAN": 0.55}, "absorbed_light_that_frees_the_carrier_eV": {"DD-r²SCAN": 9.65}, "doubts_on_the_cross_section": "In HSE06 the capture releases over three times its relaxation energy, where one vibration gives far too little, and other routes usually take over. The coupling was taken at a minimum beyond the stretch over which the curves follow one orbital, so it may be another orbital's. An attractive centre often captures much faster through its hydrogen-like states.", "direct_multiphonon_cross_section_at_300_K_cm²": {"HSE06": "under 1e-24", "DD-r²SCAN": "under 1e-24", "HISS": "under 1e-24", "r²SCAN": "under 1e-24"}, "in_HSE06": {"coupling_eV_per_u½Å": 0.011, "coupling_taken_at": "Ga_Al–v_Al(0)", "Sommerfeld_factor_at_300_K": 10.0}}, "hole_capture": {"reaction": "Ga_Al–v_Al(0) + h⁺ → Ga_Al–v_Al(+1)", "centre": "neutral", "energy_released_eV": {"HSE06": 0.99, "DD-r²SCAN": 2.06, "HISS": 1.5, "r²SCAN": 0.34}, "barrier_rests_on_an_extended_curve_in": "HSE06, DD-r²SCAN and r²SCAN", "barrier_on_the_curves_eV": {"HSE06": 0.01, "DD-r²SCAN": 0.05, "HISS": 0.0, "r²SCAN": 0.04}, "Marcus's_barrier_eV": {"HSE06": 0.0, "DD-r²SCAN": 0.04, "HISS": 0.0, "r²SCAN": 0.04}, "emitted_light_eV": {"DD-r²SCAN": 0.5}, "absorbed_light_that_frees_the_carrier_eV": {"HSE06": 2.12, "DD-r²SCAN": 3.64, "HISS": 3.1, "r²SCAN": 1.01}, "doubts_on_the_cross_section": "The coupling was taken at a minimum beyond the stretch over which the curves follow one orbital, so it may be another orbital's.", "direct_multiphonon_cross_section_at_300_K_cm²": {"HSE06": 9.4e-16, "DD-r²SCAN": 4.6e-16, "HISS": 1.2e-15, "r²SCAN": 2.8e-16}, "its_range_among_the_hybrids_in_decades": 0.4, "in_HSE06": {"coupling_eV_per_u½Å": 0.014, "coupling_taken_at": "Ga_Al–v_Al(+1)", "Sommerfeld_factor_at_300_K": 1.0, "coefficient_at_300_K_cm³_per_s": 7.5e-09, "cross_section_cm²": {"150 K": 1.4e-15, "450 K": 7.1e-16}, "its_activation_energy_near_300_K_eV": -0.02}}, "agreement_between_methods": {"the_level_lies": {"in the gap's lower half": "HSE06, DD-r²SCAN, HISS and r²SCAN"}, "the_lower_barrier_on_the_curves_is": {"the hole's": "HSE06, DD-r²SCAN, HISS and r²SCAN"}, "the_electron's_capture_is": {"inverted": "HSE06, DD-r²SCAN, HISS and r²SCAN"}, "the_hole's_capture_is": {"not inverted": "HSE06, HISS and r²SCAN", "inverted": "DD-r²SCAN"}, "range_of_λ_among_the_hybrids_as_percent_of_its_mean": 32}, "atoms_in_HSE06": {"orbital_that_takes_the_carrier": "By Löwdin's projections at x = 0.5 and one k-point, which can make like atoms differ, it has 54% on O10 (mostly p) and 12% on O13 (mostly p), and 4% on the half of the atoms that is furthest from the defect.", "bonds_and_near_distances_that_change_most_Å_from_+1_to_0": ["Al2–O12 1.935 → 2.077", "Al1–O10 1.991 → 1.857", "O10–Al2 1.876 → 1.757", "O5–O10 3.019 → 2.912", "O4–O10 4.236 → 4.129", "Al1–O11 1.874 → 1.974", "Al3–O10 1.860 → 1.772", "Al3–O15 1.867 → 1.954", "O7–O10 2.878 → 2.828"], "shortest_distances_between_a_vacancy's_neighbours_Å": ["O–O 2.60 → 2.61 (2.53 in the perfect crystal)", "O–O 2.62 → 2.67 (2.53 in the perfect crystal)", "O–O 2.72 → 2.67 (2.53 in the perfect crystal)", "O–O 2.80 → 2.82 (2.62 in the perfect crystal)", "O–O 2.88 → 2.83 (2.62 in the perfect crystal)", "O–O 2.85 → 2.86 (2.73 in the perfect crystal)"], "columns": "atom | place at x = 0, in Å from the defect's middle | move to x = 1, in Å | moments at x = 0 and 1, in μB | Bader charges likewise", "nearest_atoms": ["Ga1 | -0.03 -1.31 0.31 | 0.01 -0.02 0.00 | -0.01 -0.01 | 2.05 2.05", "O1 | -0.80 0.11 1.13 | -0.01 -0.04 -0.01 | 0.03 0.01 | -1.53 -1.55", "O2 | 1.73 -1.53 1.03 | 0.01 -0.01 0.00 | -0.01 -0.01 | -1.61 -1.61", "O3 | -0.93 -2.84 1.03 | 0.00 -0.01 0.00 | 0.00 0.00 | -1.62 -1.62", "O4 | 0.87 -0.33 -1.21 | 0.00 -0.01 0.00 | -0.74 -0.74 | -0.98 -0.98", "O5 | 1.06 2.87 -1.16 | 0.02 0.01 -0.01 | 0.74 0.72 | -1.04 -1.05", "O6 | -1.45 -1.44 -1.18 | 0.00 -0.01 -0.01 | 0.00 0.00 | -1.65 -1.65", "O7 | -1.85 1.44 -1.16 | 0.00 0.00 0.00 | 0.73 0.72 | -1.05 -1.05", "O8 | 1.53 1.33 1.13 | 0.04 -0.03 -0.02 | 0.03 0.00 | -1.67 -1.69", "O9 | 0.80 -2.67 -1.19 | 0.00 0.00 0.00 | -0.12 -0.12 | -1.58 -1.58", "O10 | -0.82 2.71 1.20 | 0.09 -0.03 -0.09 | 0.71 0.03 | -1.07 -1.69", "Al1 | 0.06 1.28 2.28 | -0.03 0.06 -0.12 | 0.01 0.00 | 2.59 2.59", "Al2 | -2.39 2.71 0.19 | 0.14 -0.02 0.07 | 0.03 0.01 | 2.59 2.59", "O11 | 0.96 -0.07 3.21 | 0.00 0.01 -0.01 | 0.00 0.00 | -1.72 -1.72", "Al3 | 0.10 4.16 1.92 | -0.06 -0.08 -0.04 | 0.01 0.00 | 2.59 2.59", "O12 | -3.79 2.65 -1.15 | 0.01 0.01 0.00 | 0.14 0.14 | -1.62 -1.62", "O13 | -1.43 4.05 3.15 | -0.01 0.06 0.08 | 0.14 0.00 | -1.61 -1.72", "O14 | 3.17 1.19 3.22 | 0.01 0.00 0.01 | 0.00 0.00 | -1.72 -1.73", "O15 | 0.78 5.34 3.20 | -0.02 0.00 -0.01 | 0.00 0.00 | -1.73 -1.73"]}, "curves_in_HSE06": {"columns": "x | Q in u½Å | the cell's energy in eV above its own minimum, of Ga_Al–v_Al(+1) | of Ga_Al–v_Al(0). Brackets mark a point that the curve leaves out, as one charge's electrons are changing their state there or before it, and a dash one that wasn't obtained.", "points": ["-1.62 | -2.53 | 2.608 | –", "-1.20 | -1.87 | 1.406 | (2.626)", "-0.80 | -1.24 | 0.606 | (1.714)", "-0.40 | -0.62 | 0.149 | (1.131)", "0.00 | 0.00 | 0.000 | (0.732)", "0.25 | 0.39 | 0.056 | 0.482", "0.50 | 0.78 | 0.217 | 0.240", "0.75 | 1.17 | 0.456 | 0.064", "1.00 | 1.56 | (0.715) | 0.000", "1.37 | 2.14 | (1.047) | 0.153", "1.74 | 2.71 | – | 0.609", "2.11 | 3.29 | – | 1.408", "2.49 | 3.88 | – | 2.609"]}, "repeats": {"HSE06_in_80_sites_at_one_k_point": {"level_above_valence_band_eV": 0.94, "distance_u½Å": 1.49, "relaxation_energies_eV": [1.16, 1.16], "barriers_eV": {"electron": "over 2.5", "hole": 0.02}}, "HSE06_in_380_sites_at_one_k_point": {"level_above_valence_band_eV": 0.99, "distance_u½Å": 1.6, "relaxation_energies_eV": [1.08, 1.11], "barriers_eV": {"electron": "over 2.5", "hole": 0.01}, "cross_sections_at_300_K_cm²": {"electron": "under 1e-24", "hole": 3.8e-15}}}, "host_crystal": {"primitive_cell_Å": ["-4.7596 0.0000 0.0000", "2.3798 -4.1219 0.0000", "-2.3798 1.3740 4.3321"], "supercell_matrix": [[-2, -3, -1], [0, 2, -1], [3, 0, -1]], "nearest_image_Å": 12.7, "means_over_directions_in_r²SCAN": {"optical_permittivity": 3.1, "static_permittivity": 10.1, "mean_longitudinal_optical_phonon_meV": 108}, "masses_of_one_band_and_valley_in_HSE06": {"electron": {"density_of_states": 0.38, "harmonic_mean": 0.38}, "hole": {"density_of_states": 2.1, "harmonic_mean": 0.9}}}, "notes_on_the_results": {"notes_with_values_in_HSE06_unless_they_name_another_method": ["The search for starts, in HSE06 or r²SCAN, met a state a little under its own lowest Ga_Al–v_Al(+1), at this charge or another, in which the host had rearranged further or another defect had formed. That state wasn't taken as a start.", "Ga_Al–v_Al(+1) has opposed moments, and may be a broken-symmetry stand-in for its true spin state.", "In the search for starts Ga_Al–v_Al(0) had another spin within 0.1 eV, so its spin is undecided.", "In r²SCAN the search's lowest Ga_Al–v_Al(0) had a net spin of 3 μB, but that method's values here are at HSE06's spin.", "Ga_Al–v_Al(0) has opposed moments, and may be a broken-symmetry stand-in for its true spin state.", "In the search for starts this pair at +1 lay above its separated parts at every Fermi level, so there it isn't bound, and would last only while they can't move.", "When the lowest Ga_Al–v_Al(+1) was given an electron, it relaxed to a state 0.07 eV above the lowest Ga_Al–v_Al(0), which has a net spin of 1 μB against this one's 3.", "One carrier changes the net spin by only 1 μB, so no single capture joins the two charges' lowest states.", "In HSE06 Ga_Al–v_Al(0) changes its electronic state on the way to the conduction band, probably as its remaining hole hops to the carrier's atom. Its curve is extended from before that change.", "In HSE06, DD-r²SCAN and HISS the carrier changes its orbital on the defect between the minima. The curves keep to one orbital, so barriers beyond that change are less sure."]}, "run_times": ["HSE06 relaxation and search for lower electronic states in our DFT code, 4 runs (189 atoms): 24 to 39 s each on one H100.", "HSE06 in our DFT code: both charges' relaxations, the points of both curves, and the searches for lower electronic states, 3 runs (79 to 379 atoms): 84 to 649 s each on one H100.", "HSE06 relaxation of the perfect supercell, and band edges in the primitive cell, in our DFT code, 3 runs (80 to 380 atoms): 9 to 22 s each on one H200.", "HSE06 electron–phonon couplings with the band edges in our DFT code, 2 runs (189 to 379 atoms): 150 to 489 s each on one H100.", "DD-r²SCAN in our DFT code: both charges' relaxations, the points of both curves, and the searches for lower electronic states (189 atoms): 270 s on one H100.", "DD-r²SCAN relaxation of the perfect supercell, and band edges in the primitive cell, in our DFT code (190 atoms): 14 s on one H200.", "HISS in our DFT code: both charges' relaxations, the points of both curves, and the searches for lower electronic states (189 atoms): 295 s on one H100.", "HISS relaxation of the perfect supercell, and band edges in the primitive cell, in our DFT code (190 atoms): 28 s on one H200.", "r²SCAN in our DFT code: both charges' relaxations, the points of both curves, and the searches for lower electronic states (189 atoms): 960 s on 32 vCPUs (AMD EPYC 9755).", "r²SCAN relaxation of the perfect supercell, and band edges in the primitive cell, in our DFT code (190 atoms): 12 s on 32 vCPUs (AMD EPYC).", "HSE06 search for the two states' crossing in all coordinates, in our DFT code (189 atoms): 902 s on one H100.", "two points in the RPA on HSE06's orbitals in our DFT code, in the small cell, 2 runs (79 atoms): 119 to 136 s each on one H100."]}